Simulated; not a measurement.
{"formula": "C11H16N6O6", "space_group": "P-1", "property": "relaxed structure and formation energy", "method": {"name": "r²SCAN+rVV10", "program": "dft", "known_error": "On molecular and organic crystals with hydrogen in our tests, none with a Hubbard U, it put 14 formation energies 0.1 eV per atom below their measured enthalpies, and made volumes 5% too small, on average. Its competing phases and elements may have used any of our builds. Put on one zero, their energies agreed within 0.13 meV per atom in nine of ten, but about one magnetic run in fifty ended in another state."}, "notes": ["The hull is built from a list of measured and predicted phases of these elements, in the same method. Most of those were relaxed by a learned potential and then loosely by DFT, which in a few left the potential's cell as it was.", "The formation energy leaves out zero-point energy, which matters with so much hydrogen, and in our tests those of compounds rich in N–H bonds lay 0.06 to 0.19 eV per atom below their measured enthalpies.", "The cohesive energy is relative to free atoms, and not to free molecules.", "An organic compound can lie far above the hull and still keep, since its bonds change only over high barriers.", "The groups are judged by their atoms' distances, and leave out bonds to metals.", "A label such as C1 counts that element's sites, in the structure's order.", "The formation energy is relative to graphite, H₂ molecules, O₂ molecules and N₂ molecules.", "Our list of phases has no other structure of this formula, so none was compared.", "In a crystal of molecules, the gap in r²SCAN+rVV10 was typically 35 to 45% narrower than by G₀W₀ in our tests."], "values": {"formation_energy_eV_per_atom": -0.487, "energy_above_hull_meV_per_atom": 101, "cohesive_energy_eV_per_atom": 4.8, "band_gap_eV": 3.71, "gap_is_direct": false, "least_direct_gap_eV": 3.73, "density_g_per_cm3": 1.58, "volume_Å3_per_atom": 8.87, "magnetic_order": "none", "covalent_groups_of_non_metals_per_formula_unit": {"C8H5O4": 1, "C3H7N6": 1, "H2O": 2}, "dimensions_of_bonding": 0, "is_polar": false, "nearest_neighbours_Å": {"H–O": 0.97, "H–N": 1.01, "C–H": 1.08, "C–O": 1.23, "C–N": 1.32, "C–C": 1.39}, "neighbours": {"C1, C2, C3 and C7": "1 H at 1.08 Å and 2 C at 1.39 to 1.40 Å (C–C–C 120 to 121°)", "C4 and C5": "3 C at 1.39 to 1.50 Å", "C6 and C8": "2 O at 1.23 to 1.32 Å (123 to 124° apart) and 1 C at 1.49 to 1.50 Å", "C9, C10 and C11": "3 N at 1.32 to 1.37 Å", "H1, H2, H3 and H7": "1 C at 1.08 Å", "H4 and H13": "1 O at 0.97 to 0.98 Å, facing 1 O at 1.76 to 1.80 Å (O–H···O 170 to 173°)", "H5, H6, H11, H12 and H15": "1 N at 1.01 to 1.03 Å, facing 1 O at 1.78 to 2.00 Å (N–H···O 134 to 179°)", "H8": "1 O at 1.02 Å, facing 1 N at 1.65 Å (O–H···N 173°)", "H9 and H14": "1 O at 0.98 Å, facing 1 O at 1.70 to 1.72 Å (O–H···O 158 to 172°)", "H10": "1 N at 1.04 Å, facing 1 O at 1.74 Å (N–H···O 179°)", "H16": "1 N at 1.02 Å, facing 1 N at 1.92 Å (N–H···N 176°)", "O1, O2 and O4": "1 C at 1.23 to 1.27 Å", "O3": "1 H at 1.02 Å and 1 C at 1.32 Å", "O5 and O6": "2 H at 0.97 to 0.98 Å (104° apart)", "N1, N4 and N5": "2 H at 1.01 to 1.03 Å (116 to 122° apart) and 1 C at 1.32 Å", "N2 and N6": "2 C at 1.33 to 1.36 Å (117° apart)", "N3": "1 H at 1.04 Å and 2 C at 1.36 and 1.37 Å (C–N–C 119°)"}, "lowest_mixture_of_other_formulas": [{"formula": "NH4CH2O2N", "space_group": "Ibam", "share_of_atoms": 0.635, "formation_energy_eV_per_atom": -0.731, "structure_is_from": "the Materials Project"}, {"formula": "C", "share_of_atoms": 0.211}, {"formula": "NH4HCO3", "space_group": "Pccn", "share_of_atoms": 0.128, "formation_energy_eV_per_atom": -0.965, "structure_is_from": "the Materials Project"}, {"formula": "N2", "space_group": "P4_2/mnm", "share_of_atoms": 0.026, "formation_energy_eV_per_atom": -0.047, "structure_is_from": "the Materials Project"}], "energy_above_that_mixture_meV_per_atom": 101}, "structure": {"cell": {"a": 6.714, "b": 8.905, "c": 12.134, "alpha": 94.92, "beta": 105.34, "gamma": 95.62}, "sites": [["C", "2i", 0.0728, 0.0148, 0.2617], ["C", "2i", 0.0884, 0.0932, 0.17], ["C", "2i", 0.1066, 0.0932, 0.3702], ["C", "2i", 0.1411, 0.2508, 0.1867], ["C", "2i", 0.1588, 0.251, 0.3882], ["C", "2i", 0.1615, 0.329, 0.0862], ["C", "2i", 0.1784, 0.3295, 0.2962], ["C", "2i", 0.1903, 0.332, 0.5059], ["C", "2i", 0.2744, 0.5444, 0.83], ["C", "2i", 0.3765, 0.7763, 0.7678], ["C", "2i", 0.3777, 0.7625, 0.9549], ["H", "2i", 0.0349, 0.8924, 0.2482], ["H", "2i", 0.0627, 0.0327, 0.0853], ["H", "2i", 0.0936, 0.0331, 0.4423], ["H", "2i", 0.1273, 0.7473, 0.4307], ["H", "2i", 0.1724, 0.3412, 0.8687], ["H", "2i", 0.18, 0.3476, 0.7223], ["H", "2i", 0.2213, 0.4515, 0.3089], ["H", "2i", 0.2502, 0.5214, 0.0396], ["H", "2i", 0.2781, 0.6261, 0.4573], ["H", "2i", 0.2929, 0.5656, 0.6634], ["H", "2i", 0.3672, 0.801, 0.6], ["H", "2i", 0.399, 0.7759, 0.1274], ["H", "2i", 0.3761, 0.1942, 0.6634], ["H", "2i", 0.3991, 0.7978, 0.3461], ["H", "2i", 0.4523, 0.9661, 0.698], ["H", "2i", 0.4736, 0.9442, 0.0791], ["O", "2i", 0.1207, 0.2605, 0.9892], ["O", "2i", 0.1393, 0.2549, 0.5803], ["O", "2i", 0.2297, 0.4754, 0.111], ["O", "2i", 0.2648, 0.4698, 0.5278], ["O", "2i", 0.2741, 0.7331, 0.4433], ["O", "2i", 0.4875, 0.8323, 0.2979], ["N", "2i", 0.2045, 0.3988, 0.8045], ["N", "2i", 0.3045, 0.6125, 0.9361], ["N", "2i", 0.3134, 0.6232, 0.7449], ["N", "2i", 0.4013, 0.8517, 0.6827], ["N", "2i", 0.4134, 0.8318, 0.0601], ["N", "2i", 0.4138, 0.8467, 0.8735]], "relaxed_in": "r²SCAN+rVV10", "before_relaxation": {"source": "a measured one from the Crystallography Open Database", "space_group": "P-1", "cell": {"a": 7.076, "b": 9.231, "c": 12.242, "alpha": 95.34, "beta": 105.3, "gamma": 97.97}, "sites": [["C", "2i", 0.0584, 0.0286, 0.2597], ["C", "2i", 0.0803, 0.104, 0.1693], ["C", "2i", 0.0964, 0.1056, 0.3684], ["C", "2i", 0.1405, 0.2569, 0.1882], ["C", "2i", 0.1555, 0.2582, 0.3884], ["C", "2i", 0.1657, 0.3324, 0.0885], ["C", "2i", 0.1803, 0.3339, 0.2978], ["C", "2i", 0.1915, 0.3384, 0.5072], ["C", "2i", 0.2774, 0.5468, 0.8314], ["C", "2i", 0.3787, 0.7728, 0.7694], ["C", "2i", 0.3797, 0.7615, 0.9554], ["H", "2i", 0.0184, 0.9267, 0.2473], ["H", "2i", 0.0548, 0.0526, 0.0965], ["H", "2i", 0.0822, 0.0545, 0.4285], ["H", "2i", 0.1398, 0.7491, 0.4335], ["H", "2i", 0.1861, 0.3527, 0.8572], ["H", "2i", 0.1908, 0.361, 0.737], ["H", "2i", 0.2233, 0.4355, 0.3106], ["H", "2i", 0.248, 0.5102, 0.0574], ["H", "2i", 0.254, 0.642, 0.45], ["H", "2i", 0.289, 0.575, 0.671], ["H", "2i", 0.3794, 0.7974, 0.6167], ["H", "2i", 0.3964, 0.7837, 0.1144], ["H", "2i", 0.3979, 0.1862, 0.6647], ["H", "2i", 0.4051, 0.8061, 0.336], ["H", "2i", 0.4464, 0.9382, 0.6966], ["H", "2i", 0.4626, 0.9248, 0.0748], ["O", "2i", 0.1256, 0.2668, 0.9921], ["O", "2i", 0.1523, 0.2616, 0.5823], ["O", "2i", 0.2368, 0.4754, 0.115], ["O", "2i", 0.2563, 0.4747, 0.5277], ["O", "2i", 0.2567, 0.7323, 0.4384], ["O", "2i", 0.4919, 0.8396, 0.304], ["N", "2i", 0.2103, 0.4035, 0.8056], ["N", "2i", 0.3084, 0.6144, 0.9374], ["N", "2i", 0.3138, 0.6232, 0.746], ["N", "2i", 0.4045, 0.8445, 0.6843], ["N", "2i", 0.4173, 0.8315, 0.0606], ["N", "2i", 0.4167, 0.8437, 0.8746]]}}, "measured": ["Measured at 293 K: a = 7.076 Å, b = 9.231 Å, c = 12.242 Å, α = 95.34°, β = 105.30° and γ = 97.97° (Bian et al., Journal of the American Chemical Society, 2018; COD 4132426). The relaxed volume is 8.6% smaller. In the measured cell, the relaxed fractional coordinates put every atom but H within 0.18 Å of its measured place, and every H within 0.36 Å. A measured place of H is often rough, above all where it was found with X-rays, which hardly see H and put it too near the atom that it is bonded to."], "notes_on_the_results": {"notes": ["DFT reaches this structure both by itself and after a learned potential has taken the relaxation's first steps. No distortion of lower symmetry was looked for, except any that an order of spins or orbitals brings, so the crystal may be unstable against one.", "Its volume ends 9% smaller than in the measured structure from which it began. The calculation leaves out thermal and zero-point expansion.", "The strongest bonds, judged by their lengths, form separate C₈H₅O₄, C₃H₇N₆ and H₂O groups, and the shortest contact between those is H–N at 1.65 Å. Between atoms other than H it is O–O at 2.64 Å.", "No moments survive from a start with parallel spins.", "The band gap is indirect, from the zone-boundary point k = (0, 0.5, 0) to a point near k = (0.16, −0.29, 0.2). At their nearest, the two edges' k-points lie 0.28 Å⁻¹ apart. The least direct gap lies at a point near k = (0.1, −0.39, 0.18). Here k is in the reciprocal axes of the conventional cell."]}, "run_times": {"relaxation_and_ground_state": ["The learned potential PET-MAD, first guess at the structure, which DFT may not use (78 atoms): 41 s on 4 vCPUs (AMD EPYC).", "r²SCAN+rVV10 single point, 2 runs (78 atoms, 18 k-points, spin-polarised): 13 to 19 s each on 16 vCPUs (AMD EPYC).", "r²SCAN+rVV10 relaxation, 5 runs (78 atoms): from 6 s (12 k-points, 2 steps) to 64 s (72 k-points, 2 steps) on 16 vCPUs, summing to 2.8 min.", "r²SCAN+rVV10 single point with band energies, 3 runs (78 atoms, 18 k-points): from 18 s (bands at 15 k-points) to 34 s (bands at 38 k-points) on 16 vCPUs, summing to 75 s.", "Together these used 75 vCPU-minutes."]}}